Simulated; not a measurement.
{"formula": "Ag10In6Ga", "space_group": "P-31m", "property": "plasma frequency and Fermi velocity", "method": {"name": "r²SCAN", "program": "The DFT code and BoltzTraP2 26.3.1", "known_error": "In our tests on 28 metals, its plasma frequencies missed the measured ones by 13% in the median and were mostly too high, most of all in the magnets Fe and FeSn, at 1.7 and 2.6 times the measured."}, "notes": ["BoltzTraP2 interpolated the bands from 4000 irreducible k-points. The sums over the Fermi surface are at 300 K, without spin–orbit coupling. The plasma frequency is Drude's, unscreened. All electrons are taken to have one mean free path λ, which isn't calculated. Correlations that make electrons heavier are left out."], "values": {"plasma_frequency_eV": 5.63, "rms_fermi_velocity_1e5_m_per_s": 9.52, "resistivity_times_mean_free_path_1e-16_ohm_m2": 15.9, "lowest_plasma_frequency_eV": 4.99, "highest_plasma_frequency_eV": 5.93, "resistivity_times_mean_free_path_along_best_axis_1e-16_ohm_m2": 14.5, "resistivity_times_mean_free_path_along_worst_axis_1e-16_ohm_m2": 19.7}, "structure": {"cell": {"a": 8.152, "c": 5.849}, "sites": [["Ag", "2c", "1/3", "2/3", 0], ["Ag", "2d", "1/3", "2/3", 0.5], ["Ag", "6k", 0.3075, 0, 0.3395], ["In", "6k", 0.3461, 0, 0.819], ["Ga", "1a", 0, 0, 0]], "relaxed_in": "r²SCAN", "starting_structure": "a calculated one from the Alexandria database"}, "ground_state": {"method": "r²SCAN", "program": "dft", "energy_above_hull_meV_per_atom": 88, "magnetic_order": "none"}, "notes_on_the_results": {"notes": ["The plasma frequency is 5.93 eV in the ab plane and 4.99 along c, with a root mean square of 5.63. On their own k-mesh, these sums have 0.27 states per eV and atom at the Fermi level.", "The resistivity times λ is 14.5 × 10⁻¹⁶ Ω m² in the ab plane and 19.7 along c, with a harmonic mean of 15.9."]}, "run_times": {"this_property": ["r²SCAN single point with band energies, 17 runs (17 atoms, 175 k-points): from 18 s (bands at 44 k-points) to 2.0 min (bands at 320 k-points) on 16 vCPUs (Intel Xeon), summing to 19 min.", "BoltzTraP2, band interpolation and Boltzmann transport, 5 runs (17 atoms, 5 bands): from 5 s (44 irreducible k-points) to 24 s (1,372 irreducible k-points) on 4 vCPUs (AMD EPYC), summing to 55 s.", "BoltzTraP2, band interpolation and Boltzmann transport (17 atoms, 5 bands, 4,000 irreducible k-points): 57 s on 32 vCPUs (AMD EPYC).", "Together these used 5.7 vCPU-hours."]}}